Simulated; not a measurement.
{"formula": "AgBiMo4O14", "space_group": "I4", "property": "large polarons", "method": {"name": "r²SCAN, by Fröhlich's model and Feynman's solution of it, from the band masses, the Born charges and the vibrations at Γ", "program": "dft", "known_error": "In our tests on six simple semiconductors and halides, the electrons' coupling lay within 20% of the value that follows from measurements in five (listed by Devreese, arXiv:cond-mat/0004497) and was half of it in CuCl (whose measured phonon we took from memory), and holes, edges of d or f bands and compounds of Pb, Bi or Po weren't tested."}, "notes": ["Spin–orbit coupling is left out. Where an edge is made of the levels of Bi, other than s levels, it can change that carrier's mass severalfold, and the other values change with the mass.", "Masses are in electron masses, at the polar phonons' energy from each band edge, and α is the Fröhlich coupling. The model leaves out short-range forces, which can trap a carrier whatever its α.", "Here k is in the reciprocal vectors of the cell that is given.", "The remaining notes are on the crystal's structure and ground state.", "r²SCAN puts Cu's and Ag's filled d levels too high, so such a compound's gap is typically 0.8 to 1.5 eV too narrow, and can close.", "With spin–orbit coupling a gap in r²SCAN is usually too narrow, so it needn't be nearer the real one than the gap without."], "caution": "Some of these results are doubtful; see the notes after them.", "structure": {"cell": {"a": 8.939, "c": 8.26}, "sites": [["Ag", "2a", 0, 0, 0.0025], ["Bi", "2a", 0, 0, 0.4089], ["Mo", "8c", 0.1226, 0.3333, 0.7178], ["O", "4b", 0, 0.5, 0.1828], ["O", "8c", 0.0656, 0.2449, 0.8917], ["O", "8c", 0.1039, 0.2095, 0.5556], ["O", "8c", 0.1097, 0.8091, 0.2365]], "relaxed_in": "r²SCAN", "starting_structure": "a calculated one from the Open Quantum Materials Database"}, "values": {"electron_frohlich_coupling": null, "electron_polaron_binding_meV": null, "electron_polaron_mass_m_e": null, "hole_frohlich_coupling": null, "hole_polaron_binding_meV": null, "hole_polaron_mass_m_e": null, "mean_longitudinal_polar_phonon_meV": null}, "ground_state": {"method": "r²SCAN", "program": "dft", "energy_above_hull_meV_per_atom": 45, "magnetic_order": "none"}, "notes_on_the_results": {"notes": ["A vibration at Γ is too near zero to tell whether the crystal would distort. It lies at 21i cm⁻¹, and its kinetic energy is 67% O and 33% Mo.", "ε∞ is 3.93. What follows is for the undistorted crystal, and leaves out any vibration that stays imaginary with the long wave's own field. By the others, 1/ε∞ − 1/ε₀, as a mean over directions, is 0.200. The longitudinal polar modes that screen most lie between 16 and 122 meV. One mean stands for them only roughly. Of all this, only ε∞ counts as a value.", "Electrons, at a point near k = (0, 0, 0.64): the conductivity mass is 3.3, and α uses ⟨√m⟩² = 3.3. Summed over the polar modes, α is 7.69, and with a mean phonon of 37 meV the length √(ħ/2mω) is 5.6 Å. The polaron is bound by 336 meV, and its mass is 82. The polaron's binding and mass are unsure, since so strongly coupled a carrier may well trap itself and hop, which a large polaron's model doesn't describe. None of these numbers for the electrons counts as a value, since the crystal may distort.", "Holes, at the zone-boundary point k = (0.5, 0, 0.5): the conductivity mass is 29, and α uses ⟨√m⟩² = 34. Summed over the polar modes, α is 24.65, and with a mean phonon of 37 meV the length √(ħ/2mω) is 1.7 Å. The polaron is bound by 2480 meV, and its mass is 290000. By direction and band, the masses run from about 19 to 76 or more, so one mass stands for them only roughly. The polaron's binding and mass are unsure, since so strongly coupled a carrier may well trap itself and hop, which a large polaron's model doesn't describe. None of these numbers for the holes counts as a value, since the crystal may distort."]}, "run_times": {"this_property": ["r²SCAN DFPT Γ-point phonons, permittivity and Born charges with their ground state (20 atoms, 45 k-points, further k-points of its own for the field's response): 43 s on 16 vCPUs (AMD EPYC).", "r²SCAN single point with band energies, 2 runs (20 atoms, 3×3×3 k-mesh): 21 s (bands at 99 k-points) and 27 s (bands at 189 k-points) on 16 vCPUs (AMD EPYC).", "r²SCAN single point with band energies (20 atoms, 3×3×3 k-mesh, bands at 1 k-point): 10 s on 4 vCPUs (AMD EPYC).", "Together these used 25 vCPU-minutes."]}}